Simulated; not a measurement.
{"formula": "CuB4O7", "space_group": "Cmcm", "property": "band gap", "method": {"name": "HSE06, without phonons or spin–orbit coupling", "program": "dft", "known_error": "In our tests on nine magnetic oxides of copper, HSE06's gap was always wider than the measured one, by 1.4 eV on average."}, "notes": ["Whether the gap is direct is judged in the zone of the magnetic cell, which is twice as large as the crystal's primitive cell and folds its bands.", "Excitations within a partly filled d shell can absorb light far below this gap.", "The remaining notes are on the crystal's structure and ground state.", "r²SCAN can choose the wrong magnetic order, or give one to a crystal that really has none."], "values": {"band_gap_eV": 4.34, "gap_type": "indirect", "least_direct_gap_eV": 4.39, "sizes_of_the_largest_moments_within_atomic_spheres_μB": {"Cu": 0.79}}, "structure": {"cell": {"a": 10.8, "b": 6.475, "c": 5.108}, "sites": [["Cu", "4c", 0, 0.2209, 0.25], ["B", "8e", 0.2031, 0, 0], ["B", "8g", 0.1139, 0.6869, 0.25], ["O", "4c", 0, 0.576, 0.25], ["O", "8g", 0.2205, 0.5226, 0.25], ["O", "16h", 0.127, 0.1834, 0.5201]], "relaxed_in": "r²SCAN", "starting_structure": "a calculated one from the Materials Project"}, "ground_state": {"method": "r²SCAN", "program": "dft", "energy_above_hull_meV_per_atom": 25, "band_gap_eV": 1.82, "magnetic_order": "antiferromagnetic"}, "run_times": {"this_property": ["HSE06 single point with band energies (48 atoms, 24 k-points, bands at 1 k-point, spin-polarised): 6.7 min on 16 vCPUs (AMD EPYC)."]}}